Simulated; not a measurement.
{"formula": "Pd4Te", "space_group": "Fdd2", "property": "plasma frequency and Fermi velocity", "method": {"name": "r²SCAN", "program": "The DFT code and BoltzTraP2 26.3.1", "known_error": "In our tests on 28 metals, its plasma frequencies missed the measured ones by 13% in the median and were mostly too high, most of all in the magnets Fe and FeSn, at 1.7 and 2.6 times the measured."}, "notes": ["BoltzTraP2 interpolated the bands from 1491 irreducible k-points. The sums over the Fermi surface are at 300 K, without spin–orbit coupling. The plasma frequency is Drude's, unscreened. All electrons are taken to have one mean free path λ, which isn't calculated. Correlations that make electrons heavier are left out."], "structure": {"cell": {"a": 9.71, "b": 13.206, "c": 5.167}, "sites": [["Pd", "16b", 0.0548, 0.1977, 0], ["Pd", "16b", 0.0553, 0.1051, 0.5153], ["Te", "8a", 0, 0, 0.0886]], "relaxed_in": "r²SCAN", "starting_structure": "a calculated one from the Alexandria database"}, "values": {"plasma_frequency_eV": 3.43, "rms_fermi_velocity_1e5_m_per_s": 3.34, "resistivity_times_mean_free_path_1e-16_ohm_m2": 15.5, "lowest_plasma_frequency_eV": 2.92, "highest_plasma_frequency_eV": 4.13, "resistivity_times_mean_free_path_along_best_axis_1e-16_ohm_m2": 12.3, "resistivity_times_mean_free_path_along_worst_axis_1e-16_ohm_m2": 18.5}, "ground_state": {"method": "r²SCAN", "program": "dft", "energy_above_hull_meV_per_atom": 49, "magnetic_order": "none"}, "notes_on_the_results": {"notes": ["The plasma frequency is 4.13 eV along c, 3.12 along b and 2.92 along a, with a root mean square of 3.43.", "The resistivity times λ is 12.3 × 10⁻¹⁶ Ω m² along c, 17.4 along a and 18.5 along b, with a harmonic mean of 15.5.", "The remaining notes are on the crystal's structure and ground state.", "Another structure of this formula, one built by analogy with a form of Pd₄Se, in space group P-42_1c, lies 8 meV per atom below the crystal."]}, "run_times": {"this_property": ["r²SCAN single point with band energies, 8 runs (10 atoms, 256 k-points): from 11 s (bands at 90 k-points) to 44 s (bands at 746 k-points) on 16 vCPUs (AMD EPYC), summing to 3.6 min.", "BoltzTraP2, band interpolation and Boltzmann transport, 4 runs (10 atoms, 6 bands): from 3 s (90 irreducible k-points) to 12 s (1,491 irreducible k-points) on 4 vCPUs (AMD EPYC), summing to 24 s.", "Together these used 59 vCPU-minutes."]}}